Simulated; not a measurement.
{"formula": "Ti3SiN", "space_group": "Cmcm", "property": "dilute substitutional solute", "of": {"solute": "Al"}, "method": {"name": "r²SCAN supercell, relaxed in a fixed cell and corrected for its strain", "program": "dft", "known_error": "In pure non-magnetic metals, plain r²SCAN missed 22 measured heats of solution by 0.13 eV on average and up to 0.5, 32 changes of volume by 0.6 Å³ and up to 3.8, with transition metals' the worst, and 18 bindings with a vacancy by 0.07 eV and up to 0.2, and all three heats at saturation were 0.3 to 0.7 eV too high; no compound was checked."}, "notes": ["One atom of Al took the place of one of Si or Ti or N in a supercell of 60 atoms that repeats every 9.4 Å, and the atoms were relaxed in the fixed cell. Each of four unlike sites was calculated.", "An element's sites are numbered in the order in which the structure lists them."], "structure": {"cell": {"a": 3.123, "b": 10.369, "c": 8.037}, "sites": [["Ti", "4c", 0, 0.0503, 0.25], ["Ti", "8f", 0, 0.37, 0.0483], ["Si", "4c", 0, 0.7458, 0.25], ["N", "4a", 0, 0, 0]], "relaxed_in": "r²SCAN", "starting_structure": "a calculated one, made by putting other elements into a structure from the Materials Project or the Crystallography Open Database and relaxing it with the learned potential PET-OMat"}, "values": {"replaces": "Si", "heat_of_solution_from_its_element_eV": -0.85, "chemical_potential_of_the_replaced_atom_for_that_heat_from_its_element_eV": -2.0, "heat_of_solution_at_saturation_eV": 0.12, "change_of_volume_Å3_per_solute_atom": 3.2}, "ground_state": {"method": "r²SCAN", "program": "dft", "energy_above_hull_meV_per_atom": 0, "magnetic_order": "none"}, "notes_on_the_results": {"notes": ["Its heat of solution on Si is −0.85 eV, counted from fcc Al (space group Fm-3m), so dissolving it gives off heat. That is for the growth of the host that favours the solute most, with a chemical potential, counted from the element at 0 K, of −2.00 eV for Si, in equilibrium with solid Ti₂N from the Materials Project and solid Ti₅Si₃ from the Materials Project. The heat would be 0.93 eV on Ti1, 1.33 eV on Ti2 and 3.46 eV on N, in the growth that favours each. So those differences needn't be site preferences. The Al prefers the site of Si to that of Ti1 by 2.54 eV where the host is grown poorest in Si or N, and the site of Si to that of Ti1 by 0.65 eV where it is poorest in Ti. At saturation the heat on Si is 0.12 eV, with chemical potentials, counted from the elements at 0 K, of −0.65 eV for Al and −1.67 eV for Si, in equilibrium with solid Ti₃AlN (structure by analogy). That heat depends on how stable solid Ti₃AlN really is, for which only a predicted structure was used. The higher the heat at saturation, the less dissolves.", "With the Al on Si, relaxing moves the nearest atoms: 8 Ti by 0.05 Å outwards. The Al stays on the site, and as nearest neighbours has 9 Ti at 2.63 to 3.15 Å and 2 Si at 3.06 Å. By the cell's stress and the host's bulk modulus, each atom of Al would swell the crystal by 3.2 Å³, or 25% of a mean atom's volume. This state has no moments, and no run started with one on the solute.", "On Ti1 the Al would change the volume by −1.3 Å³, and has 2 N at 2.04 Å. On Ti2 it would change the volume by −1.3 Å³, and has 2 N at 2.06 Å. On N it would change the volume by +17.7 Å³, and has 6 Ti at 2.36 Å.", "No site between the atoms was calculated. Each cell was relaxed again after the Al had been pushed 0.3 Å off its place, so that no symmetry could hold it. That gained no more than 0.02 eV. A lower form may still have been missed. Zero-point motion and the entropy of vibrations are left out."]}, "run_times": {"this_property": ["Choice of a supercell: 4 s on 16 vCPUs (AMD EPYC).", "r²SCAN single point, 11 runs: from 11 s (10 atoms, 1,080 k-points) to 3.4 min (60 atoms, 180 k-points) on 16 vCPUs (Intel Xeon), summing to 16 min.", "r²SCAN relaxation in a fixed cell, 12 runs (60 atoms, 3×3×3 k-mesh): from 36 s (4 steps) to 2.2 min (6 steps) on 16 vCPUs (Intel Xeon), summing to 15 min.", "Together these used 8.2 vCPU-hours.", "Its runs, timed or not, include those on the perfect crystal, but not any shared ones behind its elements' energies and its competing phases."]}}